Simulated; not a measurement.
{"material": "amorphous Hf₇₇Ti₁₃Si₁₀ oxide", "nominal_atomic_percent": {"Hf": 25.67, "O": 66.67, "Si": 3.33, "Ti": 4.33}, "how_its_cells_were_made": "The learned potential PET-MAD-S 1.6 cooled 6 melts of about 100 atoms (starting temperature 4200 to 4500 K) at 93 to 98 K/ps, with its pressure corrected to DFT's, to 45% of their starting temperature, and then to 300 K in a few ps. VASP, in r²SCAN+rVV10 without spin, then relaxed each glass's atoms and volume at 0 K. Springs kept the hot anions from pairing. So fast a quench leaves more disorder than a real glass has, and the composition may really crystallise or unmix.", "cells": 6, "density": {"method": "The volume that VASP's r²SCAN+rVV10 gave after the learned potential's quench.", "known_error": "It was 4% from the measured density (root mean square) in 45 oxide glasses and dense films.", "g_per_cm3": 8.03}, "thermal_conductivity": {"method": "Calculated by the harmonic theory of Allen and Feldman, in r²SCAN+rVV10 without spin, by our plane-wave PAW DFT code. That relaxed each cell's atoms again at its volume, to 0.003 eV/Å, and found its force constants by perturbation theory, at 500 eV and Γ. They were interpolated to 4×4×4 wavevectors, with the long-ranged forces of the Born charges. A mode's diffusivity sums its couplings to the others by the heat flux, and we gave that sum's delta function a Gaussian's standard deviation of 1.1 to 1.2 meV, which is four spacings of the lower half of the modes. The modes have Bose–Einstein statistics, and the structure is frozen at every temperature. Anharmonicity, the long free paths of sound waves, any electrons' heat and a film's interfaces are left out.", "known_error": "It usually reads low, and it failed its check on films. For about 55 bulk oxide glasses at room temperature, it gave a median 0.8 of the measured value, and 0.65 to 1.1 for eight in ten. About a quarter of those were measured as diffusivities, which we multiplied by our own heat capacities. For 19 oxide and nitride films the median was 0.8 too, but that range was 0.5 to 1.6, and it predicted the changes between one laboratory's films no better than assuming none. In–Zn and In–Ga–Zn oxides read 0.45 to 0.75, and no oxide of Hf or Zr could be checked. Other temperatures are nearly unchecked, and the cold values can be much lower still, as Si₃N₄'s was at 100 K.", "numerical_tests": "In tests on three to fourteen oxide cells each, other k-points, a higher cutoff or HSE06 moved the value at 300 K by under 2%. Twice the atoms moved Al₂O₃'s by 2%, and SiO₂'s by −1 ± 8%. VASP's force constants, with our own sum, agreed within 3% in two cells.", "cautions": ["Some of these results are doubtful; see the notes after them."], "at_300_k_w_per_m_k": 0.791, "its_standard_error_over_the_cells": 0.02, "by_cell_at_300_k_w_per_m_k": {"1": 0.831, "2": 0.816, "3": 0.719, "4": 0.783, "5": 0.771, "6": 0.828}, "thermal_diffusivity_at_300_k_mm2_per_s": 0.319, "by_temperature_w_per_m_k": {"100 K": 0.381, "150 K": 0.53, "200 K": 0.645, "250 K": 0.73, "300 K": 0.791, "400 K": 0.87, "500 K": 0.915, "600 K": 0.942}, "notes_on_the_results": {"cautions": ["In cells 1 and 3, some interpolated modes away from Γ are imaginary, and are left out."]}}, "minimum_thermal_conductivity": {"method": "Cahill and Pohl's formula, for comparison, with the speeds of sound from Voigt's averages of VASP's r²SCAN+rVV10 elastic constants. For those a learned potential proposed how the ions follow a strain.", "known_error": "For about 75 oxides and nitrides, the value at 300 K was a median 1.0 times the measured one, and 0.7 to 1.6 for eight in ten. Such cells' Young's moduli average about a fifth under the measured ones, so the speeds are probably a tenth low.", "longitudinal_and_transverse_speeds_km_per_s": [4.91, 2.55], "at_300_k_w_per_m_k": 0.94, "at_high_temperature_w_per_m_k": 1.0}, "thermodynamics": {"method": "Our harmonic sums over the same r²SCAN+rVV10 modes of our DFT code, at constant volume.", "known_error": "They weren't checked against measurements. They leave out anharmonicity, expansion, the glass transition and the configurational entropy.", "heat_capacity_j_per_g_k": {"100 K": 0.127, "150 K": 0.19, "200 K": 0.241, "250 K": 0.28, "300 K": 0.309, "400 K": 0.347, "500 K": 0.369, "600 K": 0.382}, "vibrational_entropy_at_300_k_j_per_k_and_mole_of_atoms": 19.3, "zero_point_energy_mev_per_atom": 72.2}, "vibrations": {"method": "Our sums over the same harmonic r²SCAN+rVV10 modes and Allen–Feldman diffusivities of our DFT code, with the cells pooled. A participation ratio is 1 where all atoms share a mode's energy equally.", "known_error": "They weren't checked against measurements. In four cells of various glasses, VASP's wavenumbers agreed within about 5 cm⁻¹ (root mean square). So small a cell describes the lowest band poorly, and overstates a localised mode's participation ratio.", "columns": ["per cent of the modes", "their mean diffusivity in mm²/s", "per cent of the conductivity at 300 K", "their mean participation ratio at Γ", "per cent of the infrared intensity at Γ, by the Born charges of every cell"], "by_wavenumber_per_cm": {"0 to 100": [9.4, 0.528, 20.8, 0.22, 1.0], "100 to 200": [17.8, 0.337, 24.5, 0.29, 4.3], "200 to 300": [14.8, 0.268, 15.0, 0.37, 15.5], "300 to 400": [13.6, 0.285, 13.1, 0.35, 20.2], "400 to 500": [13.4, 0.279, 11.0, 0.32, 20.3], "500 to 600": [12.1, 0.274, 8.2, 0.3, 15.6], "600 to 700": [6.9, 0.315, 4.4, 0.26, 8.3], "700 to 800": [5.7, 0.246, 2.3, 0.2, 5.1], "800 to 900": [3.4, 0.136, 0.6, 0.09, 3.5], "900 to 1000": [2.0, 0.073, 0.1, 0.05, 3.6], "1000 to 1100": [0.8, 0.061, 0.0, 0.04, 2.2], "1100 to 1200": [0.1, 0.034, 0.0, 0.02, 0.4]}}, "dielectric_response": {"method": "Perturbation theory in r²SCAN+rVV10 by our DFT code, on a shifted 2×2×2 mesh, with the ions' part from the harmonic modes at Γ. One soft mode can dominate that part in a cell, so these are medians over every cell.", "known_error": "These weren't themselves checked against measurements. In 356 oxide cells both constants were a median 2% above those of a method in VASP, whose static constant erred by about 25% against measured oxides. That one was 1.6 to 1.8 times too high for five of nine films with much La or Zr, and only 0.4 to 0.6 of the four highest measured constants, those of Nb₂O₅, SrTa₂O₆, LaLuO₃ and a bismuth borate.", "electronic_dielectric_constant": 4.31, "static_dielectric_constant": 18.9, "mean_born_charges_e": {"Hf": 5.04, "O": -2.43, "Si": 3.61, "Ti": 4.63}}, "run_times": ["r²SCAN+rVV10 relaxation, perturbation theory with a field and Allen–Feldman sums in our DFT code, 6 runs (99 to 102 atoms): 738 to 833 s each on 16 vCPUs (AMD EPYC)."]}